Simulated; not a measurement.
{"formula": "La3YTi4O14", "space_group": "R-3m", "property": "orbital make-up of the electronic states", "method": {"name": "r²SCAN, with Löwdin's projections of the states", "program": "our DFT code", "known_error": "In our tests on 61 crystals, our DFT code and VASP agreed within 0.05 eV on a centre and 1 point on a share nine times in ten, but another choice of orbitals often changes a share by 10 to 60% of itself, and typically moves a centre by 0.1 eV, or by 0.3 for an early metal's d and 0.7 for a metal's p."}, "notes": ["Our DFT code projects the states on free atoms' orbitals, made orthogonal by Löwdin's method, and our own script averages over energy, so counts and shares are approximate.", "A shell's centre is the mean energy of the middle 80% of its filled states, over all its element's atoms, and its marks are the means around their 10% and 90% points. Its count includes its share of the bonds, so a formally empty shell has one too.", "What a shell has below the lowest energy that is counted, as in the 2s bands of N, O and F, is left out, so its count can be short.", "Energies are from the valence-band top, and states are counted down to −12 eV. A shell may have gaps between its marks, so its centre is a mean and needn't be a level. Weight in a distant band can pull a mark far out, and the centre too.", "The shares of the highest filled and the lowest empty state are means over any states that are degenerate with them. Those within 0.3 eV can differ, since a flatter band nearby can outweigh that state.", "The rest of the states lies in shells that aren't named, such as most elements' outer s, or in no orbital, as between the atoms. Most metals' empty p shells aren't projected on, so their neighbours' counts and shares take in part of that weight.", "The d shells of La and Y are wide enough to take in part of the neighbours' states, so their weight in the filled states can be too high.", "The f shell of La is empty in the free atom, so its count is mixed in from other states, and its weight in the filled states depends much on the projection.", "The remaining notes are on the crystal's structure and ground state.", "In a wide-gap oxide of Ti, V, Nb, Ta, Mo or W, the gap in r²SCAN is typically 0 to 15% below the measured edge of absorption, by our tests."], "values": {"filled_shells": {"La 5d": {"electrons_per_atom": 1.1, "centre_eV": -2.72, "lower_mark_eV": -3.8, "upper_mark_eV": -0.9}, "La 4f": {"electrons_per_atom": 0.2, "centre_eV": -1.62, "lower_mark_eV": -3.3, "upper_mark_eV": -0.5}, "Y 4d": {"electrons_per_atom": 1.1, "centre_eV": -2.62, "lower_mark_eV": -3.8, "upper_mark_eV": -0.9}, "Ti 3d": {"electrons_per_atom": 1.9, "centre_eV": -2.82, "lower_mark_eV": -3.8, "upper_mark_eV": -1.1}, "O 2p": {"electrons_per_atom": 4.8, "centre_eV": -1.99, "lower_mark_eV": -3.7, "upper_mark_eV": -0.5}}, "shares_within_0.3_eV_of_the_valence_band_top_percent": {"O 2p": 94, "Ti 3d": 1, "La 5d": 1, "La 4f": 1, "the rest": 2}, "shares_within_0.3_eV_of_the_conduction_band_bottom_percent": {"Ti 3d": 89, "O 2p": 7, "La 5d": 1, "La 4f": 1, "the rest": 1}, "shares_of_the_highest_filled_state_percent": {"O 2p": 97, "La 4f": 1, "the rest": 2}, "shares_of_the_lowest_empty_state_percent": {"Ti 3d": 95, "O 2p": 2, "La 5d": 1, "the rest": 1}}, "structure": {"cell": {"a": 7.314, "c": 17.926}, "sites": [["La", "9d", 0.5, 0, 0.5], ["Y", "3a", 0, 0, 0], ["Ti", "3b", 0, 0, 0.5], ["Ti", "9e", 0.5, 0, 0], ["O", "6c", 0, 0, 0.1188], ["O", "18h", 0.1321, 0.8679, 0.441], ["O", "18h", 0.134, 0.866, 0.6902]], "relaxed_in": "r²SCAN", "starting_structure": "a calculated one from the Materials Project"}, "ground_state": {"method": "r²SCAN", "program": "our DFT code", "energy_above_hull_meV_per_atom": 50, "magnetic_order": "none"}, "run_times": {"this_property": ["Our DFT code, r²SCAN single point with density of states (22 atoms, 5×5×5 k-mesh, 10×10×10 k-mesh for the density of states): 32 s on 16 vCPUs (AMD EPYC)."]}}